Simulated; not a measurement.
{"formula": "AlCl3·6H2O", "space_group": "R-3c", "property": "Bader charges", "method": {"name": "r²SCAN+rVV10, with Bader's analysis of the density", "program": "our DFT code", "known_error": "In our tests on over 100 crystals, our DFT code's and VASP's mean charges of an element differed by 0.01 e in the median, and by about 0.3 e at most, in perchlorates, where our DFT code's match a calculation with all the electrons."}, "notes": ["A Bader charge is not an oxidation state: in a salt it's usually smaller, and in an alloy it also counts how the atoms share the space.", "Our own script averages the atoms' charges, and gives any maximum of the density on a bond between two like atoms of a non-metal or metalloid to those atoms.", "The remaining notes are on the crystal's structure and ground state.", "In a crystal of molecules, the gap in r²SCAN+rVV10 was typically 35 to 45% narrower than by G₀W₀ in our tests."], "values": {"mean_charges_e": {"Al": 2.62, "O": -1.35, "H": 0.64, "Cl": -0.73}, "mean_basin_volumes_Å3": {"Al": 3.1, "O": 17.0, "H": 1.8, "Cl": 34.6}}, "structure": {"cell": {"a": 11.926, "c": 11.228}, "sites": [["Al", "6b", 0, 0, 0], ["O", "36f", 0.034, 0.1417, 0.0974], ["H", "36f", 0.0052, 0.2027, 0.4089], ["H", "36f", 0.0733, 0.1854, 0.6483], ["Cl", "18e", 0.7273, 0, 0.25]], "relaxed_in": "r²SCAN+rVV10", "starting_structure": "a measured one from the Crystallography Open Database"}, "ground_state": {"method": "r²SCAN+rVV10", "program": "our DFT code", "energy_above_hull_meV_per_atom": 0, "magnetic_order": "none"}, "run_times": {"this_property": ["Our DFT code, r²SCAN+rVV10 single point with Bader charges (44 atoms, 100 k-points): 20 s on 16 vCPUs (AMD EPYC)."]}}